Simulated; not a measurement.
{"film": "amorphous In–Ga oxide (In:Ga = 1:2)", "defect": "an oxygen vacancy", "method": "Plane-wave PAW DFT in VASP 6.6.1, with the potentials In_d, Ga_d_GW, Zn, O and H, at 450 eV, in a periodic amorphous cell of about 72 metal atoms, made self-consistent at the one k-point (¼, ¼, ¼). Each run begins with a rough one in PBEsol, which in a charged cell gives a BRMIX warning, as it starts from neutral atoms. Every run is a single point at a structure that r²SCAN relaxed in our DFT code, in a cell that a learned potential had quenched. A defect's structure is a minimum from a search about one site. It needn't be the lowest there, nor its charge the stable one. The cell has one defect for about 100 O, and a uniform background cancels any charge. Its O are matched to the perfect film's by the least movement, which also names any vacant site, and a distance from the defect is from the nearest of that site and its H. r²SCAN and LAK are meta-GGAs, and HSE06 is a screened hybrid. A quadrupole coupling, as NMR sees it, is C_Q = eQV_zz/h, where V_zz is the largest principal value in size of the electric field gradient at the nucleus, with the atoms at rest and no spin. η is that tensor's asymmetry, from 0 to 1, and near 1 the sign of C_Q means little. Q is 2.85783 for ²H, −25.58 for ¹⁷O, 772 for ¹¹⁵In, 107 for ⁷¹Ga and 122 for ⁶⁷Zn, in mb (Pyykkö, Mol. Phys. 116, 1328, 2018), the last good to 8%. The cores are frozen, so their polarisation is left out. The atoms described are any H, any hydroxyl's O, the nearest metal to any H on metal and, where electrons are trapped, the nearby metal or pair of metals whose spheres gain most s electrons in r²SCAN. Beside an H, those must also match the metals that hold the electrons in our DFT code. If that leaves no O or no metal, the most changed one is added, which is that within 4 Å whose 1s level the defect moves most, up or down. In, Ga and Zn count as bonded to O within 2.65, 2.35 and 2.5 Å, and to H within 2.45, 2.2 and 2.25, and H to O within 1.3.", "film's_making": "The film is modelled by 8 cubic, periodic and stoichiometric cells of 180 atoms, with no surface and no hydrogen of their own. A learned potential cooled each from a melt, at 10 K/ps from 1,900 to 700 K, at no pressure. r²SCAN relaxed the cells to zero pressure, though a cube keeps a shear stress of about 1 GPa, and aged them: it put a vacancy (neutral, and +2) or a proton at each O, or a hydride beside each metal atom, relaxed, undid that and relaxed again, and kept any form that was over 0.04 eV lower with no O–O or metal–metal bond. A wider search can still find lower ones. A sputtered or ALD film isn't made so, and its structure may differ.", "known_errors": "Against PySCF's r²SCAN with all electrons in 11 small molecules, the gradients at In, Ga and Zn were on average 10 to 12% too small with the usual potentials, and 2 to 4% with semicore ones, which free the next s and p shells. With either they were about 4% too small at O, and 3% too large at H. In four cells of amorphous InGaZnO₄, semicore potentials raised In's by 10%, Ga's by 9% and Zn's by 4%. No value here is corrected for that. In five defects' cells with the usual potentials, a cutoff of 600 eV or four k-points moved an element's in r²SCAN by under 1% on average. No larger cell was tried, and no second code has repeated a film.", "lab_check": "Against seven measured couplings of Zn, Ga and O in crystalline oxides and hydroxides, r²SCAN's median miss was 20%, which misses our bar of 15%, LAK's 20% and HSE06's 18%. r²SCAN's were 20 to 26% too small at three Ga, 43% at the one Zn, and up to 17% too large at three O. With semicore potentials, which we tried afterwards, its median miss was 18%. We found none at In or H, or in a film.", "series": "Quadrupole couplings: oxygen vacancies in amorphous In–Ga oxide (In:Ga = 1:2)", "cell": {"name": "cell 5, site 87", "atoms_with_no_defect": "In24 Ga48 O108", "side_Å": 13.04, "film's_density_g/cm³": 5.82}, "charge": "+2", "metals_about_the_vacant_site_in_the_perfect_film": "Ga3", "atoms_within_4_Å_of_the_defect_or_described_below,_by_their_numbers_in_this_cell,_xyz_in_Å": "the vacant site: 0.00 0.00 0.00; O 139: -1.12 1.18 -0.19; Ga 55: -1.72 -0.62 -0.49; Ga 48: 0.56 1.85 -0.81; O 177: -0.91 -1.87 0.69; Ga 69: 0.77 -1.78 1.37; O 96: 0.99 0.66 -2.07; O 157: -1.27 -1.40 -2.10; O 99: 2.04 1.94 0.34; O 132: 1.85 -0.51 2.12; O 78: 0.10 1.60 2.55; Ga 51: 1.86 1.36 2.07; In 3: -1.77 2.27 1.69; O 178: 1.92 -2.75 0.37; In 4: -0.28 -0.21 -3.48; O 76: -3.42 -0.91 0.08; O 166: 0.55 3.63 -1.37; Ga 60: -1.30 -3.72 0.34; O 144: 3.67 0.42 -1.50; O 111: -3.11 0.86 2.35", "about_this_form": ["A wider search in r²SCAN has since found a lower form at this site and charge."], "nuclei": [{"nucleus": "¹⁷O of atom 139", "is": "the most changed O within 4 Å", "neighbours_(and_how_many_O_each_metal_has)": "Ga at 1.91 Å (4 O), Ga at 1.92 Å (4 O), In at 2.26 Å (5 O)", "from_the_defect_Å": 1.64, "in_the_perfect_film": "Ga at 1.91 Å (5 O), In at 2.14 Å (5 O), In at 2.16 Å (5 O)", "moved_from_there_Å": 1.01, "in_the_perfect_film_in_r²SCAN": {"C_Q_MHz": 5.89, "η": 0.45}, "C_Q_MHz": {"r²SCAN": 4.7, "LAK": 4.35, "HSE06": 4.96}, "η": {"r²SCAN": 0.93, "LAK": 0.99, "HSE06": 0.89}}, {"nucleus": "⁷¹Ga of atom 48", "is": "the most changed metal within 4 Å", "neighbours": "O at 1.79, 1.86, 1.87 and 1.91 Å; nearest metal Ga at 3.20 Å", "from_the_defect_Å": 2.1, "in_the_perfect_film": "O at 1.82, 1.91, 1.93, 1.99 and 2.00 Å; nearest metal Ga at 3.19 Å", "moved_from_there_Å": 0.12, "in_the_perfect_film_in_r²SCAN": {"C_Q_MHz": -7.9, "η": 0.53}, "C_Q_MHz": {"r²SCAN": -15.4, "LAK": -15.4, "HSE06": -16.0}, "η": {"r²SCAN": 0.31, "LAK": 0.32, "HSE06": 0.32}}], "other_atoms_within_4_Å": {"columns": "the atom (and its neighbours), its distance from the defect in Å, C_Q in MHz in the perfect film in r²SCAN, the same here in r²SCAN, LAK and HSE06, and η here in r²SCAN", "rows": ["Ga 55 (4 O) 1.89 23.4 -15.1 -15.2 -15.6 0.74", "O 177 (Ga3) 2.19 4.81 6.06 5.68 6.25 0.22", "Ga 69 (4 O) 2.37 26.3 27.6 27.6 28.5 0.36", "O 96 (InGa2) 2.38 3.72 4.18 3.79 4.39 0.75", "O 157 (In2Ga) 2.83 6.05 6.27 5.83 6.53 0.37", "O 99 (Ga3) 2.84 6.34 6.42 6.02 6.61 0.09", "O 132 (Ga3) 2.86 5.35 5.88 5.57 6.04 0.38", "O 78 (In2Ga) 3.01 6.08 5.88 5.47 6.11 0.37", "Ga 51 (4 O) 3.10 11.1 11.1 11.3 11.8 0.54", "In 3 (5 O) 3.33 -143 253 250 264 0.86", "O 178 (In2Ga, was In2Ga2) 3.37 -2.03 4.27 3.87 4.54 0.79", "In 4 (5 O) 3.50 178 211 208 222 0.48", "O 76 (Ga3) 3.54 5.61 4.23 4.02 4.34 0.69", "O 166 (InGa2) 3.92 5.85 5.99 5.61 6.19 0.20", "Ga 60 (4 O) 3.96 -16.2 -15.4 -15.4 -15.9 0.45", "O 144 (Ga3) 3.99 6.19 6.12 5.71 6.32 0.36", "O 111 (InGa2) 3.99 4.94 4.87 4.40 5.19 0.41"]}, "run_times": ["r²SCAN ground state, with core levels and field gradients, in VASP, 2 runs (179 to 180 atoms): 657 to 662 s each on 16 vCPUs (Intel Xeon).", "LAK ground state, with core levels and field gradients, in VASP (179 atoms): 829 s on 16 vCPUs (Intel Xeon).", "HSE06 ground state, with core levels and field gradients, in VASP (179 atoms): 3,374 s on 16 vCPUs (Intel Xeon)."]}